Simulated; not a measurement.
{"formula": "La4Si2O7S3", "space_group": "I4_1/amd", "property": "point defect", "of": {"defect": "Er on La's site", "site": ["La", "16g", 0.1709, 0.4209, 0.875]}, "method": {"name": "r²SCAN supercell at one k-point, searched from several starting structures in PBEsol, corrected for its size, and set against HSE06's band edges, with the 4f electrons of Er held in the core, as many as Er³⁺ has", "program": "VASP 6.6.1, with our DFT code for the band edges and the permittivity, and pydefect 0.10.1 for the correction", "known_error": "This sort of defect wasn't checked systematically, but donors' levels deeper than 0.1 eV were 0.4 eV from measured ones on average, and anion vacancies' 0.6 eV; any level at which the 4f shell of Er gains or loses an electron is missing, and so is any charge that needs one; formation energies were 0.5 eV off for Schottky and Frenkel pairs, nearly all in halides, and a like calculation of neutral oxygen vacancies was 0.8 eV off."}, "notes": ["An electron that might trap itself beside it wasn't sought. Only the nearest neighbours are listed, so longer bonds may be left out.", "The remaining notes are on the crystal's structure and ground state.", "The gap in r²SCAN is typically 20 to 30% too narrow, by our tests."], "caution": "Some of these results are doubtful; see the notes after them.", "values": {"stable_charges": null, "transition_levels": null, "formation_energy_with_fermi_level_at_valence_band_top_eV": null, "formation_energy_with_fermi_level_in_mid_gap_eV": null}, "structure": {"origin_choice": 2, "cell": {"a": 12.159, "c": 14.443}, "sites": [["La", "16g", 0.1709, 0.4209, 0.875], ["La", "16h", 0, 0.0124, 0.3424], ["Si", "16h", 0, 0.1266, 0.0977], ["O", "8e", 0, 0.25, 0.1435], ["O", "16h", 0, 0.0264, 0.1742], ["O", "32i", 0.1164, 0.11, 0.044], ["S", "4a", 0, 0.75, 0.125], ["S", "4b", 0, 0.25, 0.375], ["S", "16f", 0.3506, 0, 0]], "relaxed_in": "r²SCAN", "starting_structure": "a measured one from the Crystallography Open Database"}, "ground_state": {"method": "r²SCAN", "program": "our DFT code", "energy_above_hull_meV_per_atom": 0, "magnetic_order": "none"}, "notes_on_the_results": {"notes": ["Charges from +2 to −2 were calculated, in a supercell of 64 atoms whose images lie 11.2 Å apart. There, at one mean-value k-point, away from Γ, VASP relaxed 16 defect structures with PBEsol, and then, with r²SCAN, the best at each charge that the defect held. A relaxation stops, often at its first step in the second functional, once it is predicted to gain under 4 meV more in the first or 8 meV in the second, and that gain is counted. One that runs out of steps may have up to 50 meV left. The size correction (after Kumagai and Oba) uses a static permittivity of 17.3 to 18.4 by axis. Of two sites it is on the one that is lowest at a charge of 0, by 0.12 eV in PBEsol. Its other charges were started only there, and on another site its levels may differ.", "The band edges are HSE06's, by our DFT code, 3.7 eV apart. Aligned by the mean electrostatic potential, HSE06's valence-band top lies 0.42 eV below r²SCAN's, and its conduction-band bottom 0.32 eV above r²SCAN's, whose gap is 3.01 eV with the supercell's settings. Unless it is said below, a deep level stays put while those edges move, so its depth changes by that edge's shift.", "The defect's levels aren't settled, since at a charge of +1 a run didn't finish or didn't settle.", "The study goes on without counting those runs of the defect, so none of the numbers below is settled. As the Fermi level rises through the gap, the defect's charge goes from +1 to 0. (+1/0) lies 0.86 eV above the valence-band top and 2.88 eV below the conduction-band bottom: its hole traps itself on a single S (one with 1 Er and 3 La neighbours). That comes from the closed shell's own orbital, counted from the band edge, which avoids the self-interaction that spreads such a carrier. This level moves with that edge, so HSE06's shift is no part of its depth. This study doesn't try the perfect crystal, which may trap a hole as deeply by itself.", "At a charge of 0, it has 6 O at 2.39 to 2.65 Å and 3 S at 2.87 to 2.95 Å, where La had 6 O at 2.54 to 2.66 Å and 3 S at 2.94 to 2.99 Å. At a charge of +1 the defect has the trapped hole. 76% of its orbital is on one S. The S's bond to Er, of 2.87 Å, lengthens by 0.06 Å, and its 3 bonds to La, of 2.93 to 2.97 Å, lengthen by between 0.09 and 0.12 Å.", "Formation energy, not settled: 0.45 eV with the Fermi level in mid-gap (−0.41 eV at the valence-band top and 0.45 eV at the conduction-band bottom), under the conditions of growth that favour the defect most, with chemical potentials, counted from the elements at 0 K, of −3.37 eV for Er and −3.35 eV for La, in equilibrium with solid La₂S₃ from the Materials Project and solid Er₂Si₂O₇ from the Materials Project. Where the energy is below zero, the defect would form until it had moved the Fermi level.", "At a charge of +1 the defect can capture an electron from the conduction-band bottom, which frees 2.88 eV. Its luminescence isn't settled, since its levels aren't, so these numbers are only for information. The atoms then move, by 2.5 amu^½ Å in mass-weighted distance, and give 0.77 eV to phonons, so the emission peaks at 2.11 eV. Of that relaxation, 0.30 eV is the correction for the cell's size, mostly for the ions' polarisation beyond it. The motion and its forces are only those within the cell. By the forces that set off that motion, the phonons' mean energy is 49 meV, and so the Huang–Rhys factor is 15. That makes the band 0.46 eV wide at half its height in the cold, and 0.53 eV at 300 K. The two states' parabolas cross 1.5 eV up, which is the classical barrier to capture without light. Any error in HSE06's gap passes into these energies.", "The 4f electrons of Er are held in the core, so any band edge, level or trapping that they would bring is left out. Much of the conduction-band bottom lies on La, whose 4f levels r²SCAN misplaces, so the defect's levels are less sure than usual."]}, "run_times": {"this_property": ["Our DFT code, r²SCAN single point (64 atoms, 2×2×2 k-mesh): 18 s on 4 vCPUs (AMD EPYC 9R45).", "Our DFT code, HSE06 single point with band energies (64 atoms, 2×2×2 k-mesh, bands at 1 k-point): 7.5 min on 32 vCPUs (Intel Xeon).", "Our DFT code, r²SCAN single point with band energies (64 atoms, 16 k-points, bands at 4 k-points): 15 s on 16 vCPUs (Intel Xeon).", "Our DFT code, r²SCAN DFPT Γ-point phonons, permittivity and Born charges with their ground state (64 atoms, 16 k-points, further k-points of its own for the field's response): 5.3 min on 16 vCPUs (AMD EPYC).", "pydefect, finite-size charge corrections, 20 runs: 2 to 4 s each on 4 vCPUs, summing to 48 s.", "Its runs, timed or not, include those on the perfect crystal, and any on an element, but not those behind its hull of competing phases."]}}